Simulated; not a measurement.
{"formula": "Cs2TlAsBr6", "space_group": "Fm-3m", "property": "refractive index and optical absorption", "method": {"name": "r²SCAN+rVV10 by independent particles, moved to HSE06's gap, without excitons, local fields, phonons or spin–orbit coupling", "program": "dft", "known_error": "In our tests on 54 crystals with direct gaps over 1.2 eV, it missed the refractive index measured below the gap by 3% on average, while Abbe numbers were about a quarter too high, and absorption near the edge was often only half the measured."}, "notes": ["The onsets share the error of HSE06's gap. In our tests on ten halides of Tl or Pb, HSE06 without spin–orbit coupling missed the measured gap by 0.3 eV on average, either way.", "In our tests on five halides of Tl or Pb, HSE06's gap with the coupling was 0.4 to 1.0 eV narrower than the measured one.", "The remaining notes are on the crystal's structure and ground state.", "Without spin–orbit coupling, the gap in r²SCAN+rVV10 of a halide of Tl or Pb is typically about 10% too narrow.", "With spin–orbit coupling a gap in r²SCAN+rVV10 is usually too narrow, so it needn't be nearer the real one than the gap without."], "caution": "Some of these results are doubtful; see the notes after them.", "structure": {"cell": {"a": 11.359}, "sites": [["Cs", "8c", 0.25, 0.25, 0.25], ["Tl", "4a", 0, 0, 0], ["As", "4b", 0.5, 0.5, 0.5], ["Br", "24e", 0.2676, 0, 0]], "relaxed_in": "r²SCAN+rVV10", "starting_structure": "a calculated one from the Materials Project"}, "values": {"refractive_index_at_long_wavelengths": 2.45, "electronic_permittivity": 6.02, "refractive_index_at_589_nm": 2.9, "abbe_number": null, "onset_of_direct_absorption_at_1_per_μm_eV": 1.31, "onset_above_band_gap_eV": 0.03, "onset_of_direct_absorption_at_10_per_μm_eV": 2.15, "direct_absorption_at_589_nm_per_μm": 9.2, "efficiency_of_an_ideal_solar_cell_0.5_μm_thick_by_direct_absorption_percent": 31.5}, "ground_state": {"method": "r²SCAN+rVV10", "program": "dft", "energy_above_hull_meV_per_atom": 34, "magnetic_order": "none"}, "notes_on_the_results": {"notes": ["Every transition is moved up by 0.26 eV, which makes the least direct gap 1.28 eV, as in HSE06. That is also its band gap.", "The transition across r²SCAN+rVV10's least direct gap, at Γ, is allowed: its Kane energy 2|p|²/m is 10.79 eV, as a mean over polarisations. That is summed over the 3 transitions within about 0.03 eV of the lowest.", "Up to 8 eV, the mean ε₂, smoothed by 0.1 eV, has peaks of 6.5 at 3.3 eV, 4.5 at 4.5 eV and 3.5 at 7.3 eV.", "Light of 589 nm lies above the direct gap, so the index there is the real part of a complex one, which we haven't tested and which can change fast with the wavelength. The index rises by 0.0587 from 656 to 486 nm, for an Abbe number of 32.3, which doesn't count, since the crystal absorbs at or near those wavelengths.", "Sunlight (AM1.5G) offers 36.5 mA/cm² above the band gap of 1.28 eV, of which a film 500 nm thick on a mirror, with no reflection at its front, absorbs 35.0. With only the radiative loss of a perfect absorber with that gap, a film's efficiency would be 31.5%.", "Spin–orbit coupling, which is left out, narrows the least direct gap by 0.50 eV, and may move the onsets by as much. The absorption at 589 nm could then be much stronger. A solar cell's efficiency could be far from this one."]}, "run_times": {"this_property": ["HSE06 single point (10 atoms, 4×4×4 k-mesh): 19 s on 16 vCPUs (Intel Xeon).", "r²SCAN+rVV10 single point with independent-particle optics (10 atoms, 4×4×4 k-mesh, 107 bands, k·p interpolation between the k-points): 18 s on 4 vCPUs (AMD EPYC).", "r²SCAN+rVV10 single point with independent-particle optics (10 atoms, 4×4×4 k-mesh, 1 k-point for the optics, 18 empty bands): 13 s on 4 vCPUs (AMD EPYC).", "Together these used 7.1 vCPU-minutes."]}}